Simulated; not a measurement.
{"material": "amorphous SiO₂/largely crystalline HfO₂ with an oxide layer of 75% Pb and 25% V", "family": "dipole layers between amorphous silica and largely crystalline hafnia", "design": {"dopant": "Pb", "codopant": "V", "share": 25}, "added_cations_1e14_per_cm2": {"Pb": 5.44, "V": 1.81}, "method": "Learned potentials made this structure. NEP89 quenched the two films, and PET-MAD relaxed them, and then, with every mass set to 25 u, melted the middle of the stack at 5000 K, held it at 3200 K for 4.5 ps, cooled it to 1400 K in 9 ps and then to 100 K, and relaxed it. r²SCAN at 500 eV (PAW, Γ point, dipole correction) then relaxed it for up to 12 steps, towards 0.12 eV/Å. Atoms tagged 0 stayed where the potentials put them, and those tagged 2 moved as one body. The undoped stacks' and crystalline oxides' values were calculated beforehand in the DFT code, with the same PAW files. A threshold shift is the vacuum step of a blank, which is the same stack with a layer of HfO₂, less this stack's.", "check_against_measurements": "This method missed its check: for six elements, differences between mean shifts were 0.32 V off, where 0.25 was allowed and predicting no change gives 0.44. That supports a large change's direction, and not its size. The other quantities are unchecked. No measured shift was compared for Pb. No measured shift was compared for V.", "limits": "There is no silicon channel, gate metal or fixed charge, and the layer was put at the interface by hand. The potentials have no explicit long-range electrostatics. PET-MAD's energies favour large dipoles more than r²SCAN's do, so it probably exaggerates differences between layers. The slab's free faces can set its gap. The melt's height is fixed by an assumed volume for each oxide, which the added thickness mostly repeats.", "note": "This is one small glass. Its step scatters from glass to glass by 0.6 to 1.2 V, depending on the layer, so only the mean of many is a prediction. A state's shares are as the DFT code divides it among the atoms, and another division would give other shares.", "zero_of_the_shifts": "The blank only adds HfO₂ to HfO₂, which should shift nothing, yet its vacuum step lies 0.26 ± 0.05 V from that of the stack with no layer, for an unknown cause. So the zero of these shifts is unsure by about that much, and those from the blank were mostly more negative than the measured ones.", "threshold_shift_of_all_cells_V": {"mean": -0.784, "standard_error": 0.07, "cells": 127, "mean_from_the_stack_with_no_layer": -0.523}, "r2SCAN": {"vacuum_step_hafnia_less_silica_eV": -1.137, "slab_gap_eV": 2.906, "highest_filled_state_shares": {"Si": 0.02, "O": 0.75, "Hf": 0.02, "Pb": 0.19, "V": 0.01}, "lowest_empty_state_shares": {"Si": 0.01, "O": 0.26, "Hf": 0.01, "Pb": 0.09, "V": 0.64}, "threshold_shift_V": -0.716, "largest_force_left_eV_per_angstrom": 0.098, "dopants": {"Pb": {"effective_coordination_number": 3.74, "oxygen_bond_angstrom": 2.367, "share_of_its_oxygens_on_Si": 0.19, "share_of_its_oxygens_on_Hf": 0.71}, "V": {"effective_coordination_number": 3.92, "oxygen_bond_angstrom": 1.71, "share_of_its_oxygens_on_Si": 0.12, "share_of_its_oxygens_on_Hf": 0.5}}, "Si_O_Si_bridges": 45, "oxygens_on_one_Si": 6, "O_O_bonds": 0}, "structure_from_the_learned_potentials": {"cell_angstrom": [10.5, 10.5, 30.0], "elements": "Si Si Si O O O O O Si O O O O O O O O O Si O Si O O O Si O O O O O Si O Si O O Si Si O Si Si Si O O O Si O O O Si O O Si O Si Si O O O O O O O O Si O O O Si Si O Si Si Hf O O Hf Hf O Hf O O O O O O Hf O Hf O Hf Hf O O Hf Hf O O O O Hf O O Hf O O O O Hf Hf Hf O Hf O O O O O Hf O O O O O Hf O Hf Hf O Hf O O O Hf O Hf O O O O O Hf O O O O Pb O O O Pb Pb O O Pb O Pb O O Pb V O V O", "tags": "1010001100100101101101001010101101011000111101100110110100011001010110001221222122211212222212121222111211211122111121211121212211112222212111211111111111111111111", "positions_angstrom": [[5.176, 9.089, 11.169], [5.356, 6.507, 5.998], [5.236, 2.504, 9.192], [4.18, 5.397, 5.837], [1.628, 4.806, 5.765], [1.114, 8.47, 7.932], [4.779, 4.133, 9.414], [4.886, 4.105, 12.414], [8.049, 5.33, 6.21], [6.78, 2.412, 8.663], [8.75, 6.416, 18.497], [6.089, 2.103, 6.146], [2.906, 4.525, 8.061], [2.229, 4.336, 12.858], [0.042, 10.028, 6.133], [9.639, 3.294, 11.961], [6.429, 10.114, 11.22], [6.75, 5.894, 5.405], [3.539, 5.344, 9.265], [5.449, 0.994, 13.263], [1.043, 8.726, 6.34], [5.445, 8.072, 9.928], [2.514, 9.02, 5.781], [9.442, 9.755, 8.466], [0.571, 1.878, 9.547], [4.476, 9.098, 7.684], [10.346, 8.521, 13.082], [7.927, 3.803, 6.718], [1.73, 10.339, 12.451], [8.487, 1.21, 6.915], [10.164, 4.293, 10.77], [1.894, 1.152, 10.132], [0.017, 8.71, 9.09], [0.32, 6.694, 15.117], [3.513, 2.834, 6.124], [2.706, 0.66, 11.436], [9.107, 1.761, 11.679], [0.571, 7.324, 5.679], [4.574, 1.642, 6.497], [4.758, 7.742, 8.518], [3.563, 3.386, 12.939], [9.622, 1.476, 10.178], [5.228, 1.867, 10.667], [3.104, 1.964, 12.313], [0.358, 5.767, 6.118], [0.733, 3.46, 9.854], [0.408, 9.288, 10.559], [5.62, 6.753, 7.581], [9.351, 6.058, 8.644], [2.937, 5.613, 10.743], [9.032, 4.909, 9.769], [4.083, 9.208, 6.103], [5.037, 8.195, 12.501], [0.936, 7.755, 14.064], [9.804, 0.37, 7.337], [9.688, 7.384, 9.452], [4.896, 7.964, 5.379], [0.142, 5.61, 7.739], [4.504, 1.344, 8.102], [7.542, 1.886, 11.937], [1.922, 7.002, 12.951], [0.369, 1.413, 8.042], [4.37, 0.25, 5.679], [1.903, 5.68, 12.019], [9.456, 5.36, 5.383], [9.721, 0.487, 12.485], [3.315, 7.041, 8.684], [0.244, 9.751, 12.119], [6.126, 1.111, 11.818], [8.207, 6.273, 7.53], [3.06, 4.377, 6.438], [7.349, 2.369, 7.127], [0.04, 6.776, 17.11], [9.925, 5.155, 24.565], [6.428, 7.962, 24.62], [8.331, 0.057, 20.418], [1.178, 9.113, 24.189], [9.927, 10.405, 24.566], [8.175, 3.862, 24.194], [3.217, 5.019, 16.762], [1.177, 7.643, 22.799], [1.175, 5.118, 22.607], [2.925, 5.155, 24.561], [1.851, 2.583, 17.747], [10.171, 3.635, 19.654], [2.927, 1.279, 23.091], [4.046, 6.209, 14.354], [8.178, 9.112, 24.194], [6.423, 2.712, 24.621], [6.426, 1.276, 23.096], [1.176, 3.863, 24.189], [8.174, 2.391, 22.807], [4.766, 3.021, 19.867], [2.927, 6.529, 23.091], [6.396, 2.167, 18.894], [4.685, 10.368, 22.608], [7.252, 8.933, 19.895], [2.927, 7.965, 24.616], [4.682, 5.119, 22.609], [4.677, 3.862, 24.191], [7.638, 3.041, 17.391], [2.751, 6.234, 20.919], [1.099, 9.778, 20.591], [8.177, 7.642, 22.805], [6.525, 6.497, 20.945], [10.011, 4.72, 16.897], [8.176, 5.116, 22.611], [8.756, 4.325, 18.407], [8.337, 7.306, 20.26], [2.932, 7.098, 18.907], [4.679, 7.643, 22.803], [9.924, 1.276, 23.094], [1.205, 5.956, 18.721], [2.349, 0.997, 20.786], [0.892, 0.107, 18.738], [9.939, 6.299, 21.02], [8.176, 10.366, 22.611], [3.512, 3.623, 18.303], [6.426, 5.153, 24.568], [10.083, 1.077, 20.916], [2.578, 8.636, 20.096], [10.482, 0.875, 16.14], [1.175, 10.368, 22.607], [1.051, 2.029, 19.589], [9.93, 7.964, 24.617], [5.386, 4.828, 20.532], [4.68, 9.113, 24.192], [1.174, 2.392, 22.8], [1.144, 9.818, 16.748], [4.996, 2.674, 17.343], [6.626, 1.138, 20.857], [9.848, 8.714, 16.968], [6.428, 6.526, 23.095], [4.677, 2.393, 22.801], [9.926, 6.528, 23.093], [6.427, 10.403, 24.57], [2.928, 10.405, 24.56], [5.308, 0.342, 18.514], [2.924, 2.715, 24.615], [4.348, 5.496, 19.004], [1.058, 5.12, 20.533], [1.743, 7.921, 17.444], [9.927, 2.714, 24.618], [9.724, 8.91, 20.499], [3.136, 10.426, 16.721], [6.277, 2.53, 15.454], [2.279, 3.595, 20.051], [7.083, 4.061, 19.718], [3.84, 10.057, 11.038], [5.023, 9.454, 20.462], [5.903, 6.002, 12.935], [8.116, 0.889, 18.651], [5.882, 4.791, 15.511], [0.751, 3.029, 15.793], [0.398, 5.55, 11.448], [4.103, 9.724, 14.088], [5.644, 9.749, 15.961], [1.625, 8.951, 14.913], [8.451, 10.452, 16.546], [4.629, 9.82, 17.298], [3.746, 3.294, 14.605], [4.198, 4.902, 15.352], [4.442, 8.276, 18.042]]}, "structure_after_r2SCAN": {"cell_angstrom": [10.5, 10.5, 30.0], "elements": "Si Si Si O O O O O Si O O O O O O O O O Si O Si O O O Si O O O O O Si O Si O O Si Si O Si Si Si O O O Si O O O Si O O Si O Si Si O O O O O O O O Si O O O Si Si O Si Si Hf O O Hf Hf O Hf O O O O O O Hf O Hf O Hf Hf O O Hf Hf O O O O Hf O O Hf O O O O Hf Hf Hf O Hf O O O O O Hf O O O O O Hf O Hf Hf O Hf O O O Hf O Hf O O O O O Hf O O O O Pb O O O Pb Pb O O Pb O Pb O O Pb V O V O", "tags": "1010001100100101101101001010101101011000111101100110110100011001010110001221222122211212222212121222111211211122111121211121212211112222212111211111111111111111111", "positions_angstrom": [[5.212, 9.042, 11.174], [5.356, 6.507, 5.998], [5.245, 2.49, 9.19], [4.18, 5.397, 5.837], [1.628, 4.806, 5.765], [1.114, 8.47, 7.932], [4.816, 4.116, 9.369], [4.948, 4.122, 12.421], [8.049, 5.33, 6.21], [6.78, 2.412, 8.663], [9.407, 5.723, 18.48], [6.089, 2.103, 6.146], [2.906, 4.525, 8.061], [2.298, 4.219, 12.839], [0.042, 10.028, 6.133], [9.718, 3.214, 11.941], [6.459, 10.072, 11.199], [6.75, 5.894, 5.405], [3.586, 5.326, 9.239], [5.628, 1.006, 13.269], [1.043, 8.726, 6.34], [5.457, 8.032, 9.926], [2.514, 9.02, 5.781], [9.442, 9.755, 8.466], [0.655, 1.838, 9.544], [4.476, 9.098, 7.684], [10.559, 8.429, 13.164], [7.927, 3.803, 6.718], [1.763, 10.351, 12.454], [8.487, 1.21, 6.915], [10.206, 4.246, 10.758], [1.996, 1.136, 10.115], [0.017, 8.71, 9.09], [0.612, 6.426, 15.038], [3.513, 2.834, 6.124], [2.772, 0.624, 11.441], [9.196, 1.672, 11.677], [0.571, 7.324, 5.679], [4.574, 1.642, 6.497], [4.758, 7.742, 8.518], [3.67, 3.328, 12.942], [9.758, 1.358, 10.21], [5.263, 1.836, 10.657], [3.232, 1.895, 12.322], [0.358, 5.767, 6.118], [0.768, 3.427, 9.826], [0.437, 9.233, 10.58], [5.62, 6.753, 7.581], [9.351, 6.058, 8.644], [2.989, 5.52, 10.708], [9.072, 4.893, 9.772], [4.083, 9.208, 6.103], [5.094, 8.155, 12.511], [1.192, 7.558, 14.034], [9.804, 0.37, 7.337], [9.674, 7.388, 9.444], [4.896, 7.964, 5.379], [0.142, 5.61, 7.739], [4.504, 1.344, 8.102], [7.626, 1.84, 11.816], [2.133, 6.892, 12.857], [0.369, 1.413, 8.042], [4.37, 0.25, 5.679], [1.988, 5.55, 11.986], [9.456, 5.36, 5.383], [9.734, 0.375, 12.522], [3.315, 7.041, 8.684], [0.317, 9.671, 12.156], [6.2, 1.084, 11.781], [8.207, 6.273, 7.53], [3.06, 4.377, 6.438], [7.349, 2.369, 7.127], [0.632, 6.182, 17.069], [10.642, 4.377, 24.535], [7.145, 7.184, 24.59], [9.034, -0.663, 20.391], [1.895, 8.335, 24.159], [10.644, 9.627, 24.536], [8.892, 3.084, 24.164], [3.756, 4.553, 16.945], [1.894, 6.865, 22.769], [1.892, 4.34, 22.577], [3.642, 4.377, 24.53], [2.576, 1.883, 17.726], [10.912, 2.922, 19.593], [3.644, 0.501, 23.06], [4.296, 6.035, 14.588], [8.896, 8.334, 24.164], [7.14, 1.934, 24.591], [7.143, 0.498, 23.066], [1.893, 3.085, 24.159], [8.891, 1.613, 22.777], [5.492, 2.269, 19.776], [3.644, 5.751, 23.061], [7.123, 1.465, 18.772], [5.402, 9.59, 22.578], [7.914, 8.226, 19.945], [3.644, 7.187, 24.586], [5.399, 4.341, 22.579], [5.394, 3.085, 24.161], [8.383, 2.384, 17.29], [3.465, 5.507, 20.865], [1.808, 9.027, 20.581], [8.894, 6.864, 22.775], [7.255, 5.712, 20.921], [10.695, 4.119, 16.835], [8.893, 4.338, 22.58], [9.488, 3.646, 18.385], [9.032, 6.6, 20.258], [3.613, 6.347, 18.778], [5.396, 6.865, 22.772], [10.641, 0.499, 23.063], [1.803, 5.361, 18.732], [3.105, 0.244, 20.785], [1.61, -0.565, 18.78], [10.621, 5.549, 20.998], [8.893, 9.588, 22.581], [4.23, 2.937, 18.265], [7.143, 4.375, 24.538], [10.811, 0.342, 20.903], [3.246, 7.894, 19.959], [11.066, 0.261, 16.279], [1.892, 9.59, 22.577], [1.799, 1.326, 19.615], [10.647, 7.186, 24.587], [6.107, 4.075, 20.507], [5.397, 8.335, 24.161], [1.891, 1.614, 22.77], [1.745, 9.189, 16.854], [5.728, 2.084, 17.226], [7.305, 0.392, 20.797], [10.46, 8.127, 17.152], [7.145, 5.748, 23.064], [5.394, 1.615, 22.771], [10.643, 5.75, 23.062], [7.144, 9.625, 24.54], [3.645, 9.627, 24.529], [6.161, -0.39, 18.222], [3.642, 1.937, 24.585], [5.096, 4.778, 18.998], [1.774, 4.437, 20.496], [2.39, 7.221, 17.278], [10.644, 1.936, 24.588], [10.432, 8.179, 20.465], [3.774, 9.727, 16.79], [6.987, 2.285, 15.357], [3.019, 2.908, 20.017], [7.811, 3.313, 19.645], [3.874, 9.996, 11.044], [5.678, 8.907, 20.33], [6.013, 5.991, 12.978], [8.865, 0.232, 18.643], [6.225, 4.426, 15.416], [1.381, 2.341, 15.8], [0.46, 5.478, 11.461], [4.332, 9.696, 14.141], [6.068, 8.956, 15.639], [2.023, 8.646, 14.877], [9.062, 9.818, 16.539], [5.31, 9.05, 17.129], [3.858, 3.165, 14.594], [4.541, 4.622, 15.41], [5.135, 7.519, 17.902]]}, "run_times": ["melt and quench of 2 cells with the learned potential PET-MAD, 64 runs (163 atoms): 3,244 to 5,828 s each on 4 vCPUs (AMD EPYC, Intel Xeon).", "r²SCAN relaxation, 127 runs (163 atoms): 108 to 819 s each on 16 vCPUs (AMD EPYC, Intel Xeon).", "HSE06 single point, 4 runs (163 atoms): 756 to 891 s each on 16 vCPUs (AMD EPYC)."]}